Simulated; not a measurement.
{"formula": "Zr2Pd2AgAuIn2", "space_group": "P-4m2", "property": "orbital make-up of the electronic states", "method": {"name": "r²SCAN, with Löwdin's projections of the states", "program": "our DFT code", "known_error": "In our tests on 61 crystals, our DFT code and VASP agreed within 0.05 eV on a centre and 1 point on a share nine times in ten, but another choice of orbitals often changes a share by 10 to 60% of itself, and typically moves a centre by 0.1 eV, or by 0.3 for an early metal's d and 0.7 for a metal's p."}, "notes": ["Our DFT code projects the states on free atoms' orbitals, made orthogonal by Löwdin's method, and our own script averages over energy, so counts and shares are approximate.", "A shell's centre is the mean energy of the middle 80% of its filled states, over all its element's atoms, and its marks are the means around their 10% and 90% points. Its count includes its share of the bonds, so a formally empty shell has one too.", "Energies are from the Fermi level, and states are counted down to −12 eV, or −17 for Zr 4d, In 5s and In 5p. A shell may have gaps between its marks, so its centre is a mean and needn't be a level. Weight in a distant band can pull a mark far out, and the centre too.", "Densities of states are of both spins, and are converged to about 5%, except beside narrow peaks and in dips. Those at the Fermi level are averaged over about 0.1 eV, so beside a steep edge they take in its tail.", "The rest of the states lies in shells that aren't named, such as most elements' outer s, or in no orbital, as between the atoms. Most metals' empty p shells aren't projected on, so their neighbours' counts and shares take in part of that weight.", "These states are calculated without spin–orbit coupling, which would split Au 5d and In 5p."], "structure": {"cell": {"a": 4.718, "c": 6.666}, "sites": [["Zr", "2g", 0, 0.5, 0.2569], ["Pd", "1a", 0, 0, 0], ["Pd", "1c", 0.5, 0.5, 0.5], ["Ag", "1b", 0.5, 0.5, 0], ["Au", "1d", 0, 0, 0.5], ["In", "2g", 0, 0.5, 0.7553]], "relaxed_in": "r²SCAN", "starting_structure": "a calculated one from the Open Quantum Materials Database"}, "values": {"filled_shells": {"Zr 4d": {"electrons_per_atom": 3.0, "centre_eV": -2.47, "lower_mark_eV": -6.0, "upper_mark_eV": -0.3}, "Pd 4d": {"electrons_per_atom": 9.3, "centre_eV": -3.27, "lower_mark_eV": -4.5, "upper_mark_eV": -2.0}, "Ag 4d": {"electrons_per_atom": 9.7, "centre_eV": -5.57, "lower_mark_eV": -6.1, "upper_mark_eV": -4.4}, "Au 5d": {"electrons_per_atom": 9.5, "centre_eV": -5.36, "lower_mark_eV": -6.1, "upper_mark_eV": -3.6}, "In 5s": {"electrons_per_atom": 1.2, "centre_eV": -6.43, "lower_mark_eV": -8.2, "upper_mark_eV": -2.1}, "In 5p": {"electrons_per_atom": 2.6, "centre_eV": -3.06, "lower_mark_eV": -6.0, "upper_mark_eV": -0.6}}, "states_at_the_fermi_level_per_eV_per_atom": 0.39, "mean_states_per_eV_per_atom_in_ranges_from_the_fermi_level": {"−1.5 to 0 eV": 0.56, "−0.3 to 0 eV": 0.52, "0 to 0.3 eV": 0.31, "0 to 1.5 eV": 0.42}, "shares_at_the_fermi_level_percent": {"Zr 4d": 54, "In 5p": 18, "Pd 4d": 12, "Au 5d": 4, "Ag 4d": 2, "In 5s": 1, "the rest": 8}, "states_at_the_fermi_level_per_eV_per_atom_of_its_element": {"Zr 4d": 0.84, "Pd 4d": 0.19, "Ag 4d": 0.063, "Au 5d": 0.13, "In 5s": 0.019, "In 5p": 0.28}}, "ground_state": {"method": "r²SCAN", "program": "our DFT code", "energy_above_hull_meV_per_atom": 48, "magnetic_order": "none"}, "notes_on_the_results": {"notes": ["Within 1.5 eV of the Fermi level the density of states, per eV and atom and averaged over about 0.1 eV, is highest (1.14) at the upper end of that range. Within 1.5 eV of the Fermi level it is lowest (0.25) at +0.45 eV."]}, "run_times": {"this_property": ["Our DFT code, r²SCAN single point with density of states (8 atoms, 384 k-points, 1,960-point k-mesh for the density of states): 27 s on 16 vCPUs (AMD EPYC)."]}}